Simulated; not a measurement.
{"formula": "GdCrO3", "space_group": "Pnma", "property": "infrared spectrum", "method": {"name": "r²SCAN+U (U = 1 eV on Cr), from the harmonic vibrations at Γ and the Born charges, with those charges from Berry phases, and with the electronic permittivity in HSE06", "program": "dft", "known_error": "In our tests of r²SCAN on 200 measured infrared and Raman lines of 41 crystals, half of the frequencies were within 1.6% and nine in ten within 7%, soft ones worst, but no intensity was compared with a measurement; none of those tests was on a magnet."}, "notes": ["In our tests HSE06's electronic permittivity was 5% below the measured one in MnO, and 7 to 25% below PBEsol+U's in four oxides.", "By symmetry, the optical modes are 7Ag + 5B1g + 7B2g + 5B3g, seen in Raman spectra alone; 9B1u + 7B2u + 9B3u, seen in infrared spectra alone; and 8Au, seen in neither.", "The magnetic order has less symmetry than the atoms, and the modes are averaged over its domains, so any splitting that it causes is left out.", "The lines are at their harmonic, transverse frequencies. Stability away from Γ wasn't calculated. Intensities are areas, averaged over directions and for a mole of the formula as it's written. A relative one has the largest as 100, and is null where symmetry forbids the line. Brackets give the direction of the field that is absorbed. Only the main shares of the kinetic energy are given.", "The remaining notes are on the crystal's structure and ground state.", "In our tests on oxides, the gap in r²SCAN with a U missed measured ones by 0.5 eV on average, and was about as often too wide as too narrow.", "r²SCAN+U can choose the wrong magnetic order, or give one to a crystal that really has none."], "caution": "Some of these results are doubtful; see the notes after them.", "values": {"infrared_active_lines": 25, "strongest_line_cm-1": 393, "its_intensity_km_per_mol": 715, "total_intensity_km_per_mol": 4577, "highest_polar_longitudinal_frequency_cm-1": 713, "lines": [{"frequency_cm-1": 91, "symmetry": "Au", "relative_intensity": null, "raman_active": false, "kinetic_energy": "Gd 90%"}, {"frequency_cm-1": 108, "symmetry": "B2g", "relative_intensity": null, "raman_active": true, "kinetic_energy": "Gd 98%"}, {"frequency_cm-1": 108, "symmetry": "Ag", "relative_intensity": null, "raman_active": true, "kinetic_energy": "Gd 97%"}, {"frequency_cm-1": 122, "symmetry": "B3u (∥ a)", "relative_intensity": 1, "raman_active": false, "kinetic_energy": "Gd 87%"}, {"frequency_cm-1": 132, "symmetry": "B3g", "relative_intensity": null, "raman_active": true, "kinetic_energy": "Gd 97%"}, {"frequency_cm-1": 132, "symmetry": "B1u (∥ c)", "relative_intensity": 0, "raman_active": false, "kinetic_energy": "Gd 88%"}, {"frequency_cm-1": 139, "symmetry": "Ag", "relative_intensity": null, "raman_active": true, "kinetic_energy": "Gd 91%"}, {"frequency_cm-1": 157, "symmetry": "B1g", "relative_intensity": null, "raman_active": true, "kinetic_energy": "Gd 87%"}, {"frequency_cm-1": 158, "symmetry": "B2g", "relative_intensity": null, "raman_active": true, "kinetic_energy": "Gd 99%"}, {"frequency_cm-1": 174, "symmetry": "B2u (∥ b)", "relative_intensity": 33, "raman_active": false, "kinetic_energy": "O 39%, Gd 34%, Cr 27%"}, {"frequency_cm-1": 179, "symmetry": "B1u (∥ c)", "relative_intensity": 34, "raman_active": false, "kinetic_energy": "Gd 36%, O 32%, Cr 31%"}, {"frequency_cm-1": 187, "symmetry": "Au", "relative_intensity": null, "raman_active": false, "kinetic_energy": "Cr 50%, O 42%"}, {"frequency_cm-1": 201, "symmetry": "B3u (∥ a)", "relative_intensity": 25, "raman_active": false, "kinetic_energy": "Gd 39%, Cr 38%, O 23%"}, {"frequency_cm-1": 202, "symmetry": "B2u (∥ b)", "relative_intensity": 0, "raman_active": false, "kinetic_energy": "Cr 68%, O 30%"}, {"frequency_cm-1": 238, "symmetry": "B1g", "relative_intensity": null, "raman_active": true, "kinetic_energy": "O 95%"}, {"frequency_cm-1": 251, "symmetry": "Ag", "relative_intensity": null, "raman_active": true, "kinetic_energy": "O 90%"}, {"frequency_cm-1": 257, "symmetry": "Au", "relative_intensity": null, "raman_active": false, "kinetic_energy": "Cr 84%, O 16%"}, {"frequency_cm-1": 283, "symmetry": "B3u (∥ a)", "relative_intensity": 3, "raman_active": false, "kinetic_energy": "Cr 56%, O 44%"}, {"frequency_cm-1": 287, "symmetry": "B2g", "relative_intensity": null, "raman_active": true, "kinetic_energy": "O 99%"}, {"frequency_cm-1": 304, "symmetry": "Au", "relative_intensity": null, "raman_active": false, "kinetic_energy": "O 80%, Cr 20%"}, {"frequency_cm-1": 317, "symmetry": "B1u (∥ c)", "relative_intensity": 4, "raman_active": false, "kinetic_energy": "Cr 55%, O 37%"}, {"frequency_cm-1": 318, "symmetry": "B3u (∥ a)", "relative_intensity": 2, "raman_active": false, "kinetic_energy": "O 58%, Cr 36%"}, {"frequency_cm-1": 321, "symmetry": "B3g", "relative_intensity": null, "raman_active": true, "kinetic_energy": "O 97%"}, {"frequency_cm-1": 324, "symmetry": "Ag", "relative_intensity": null, "raman_active": true, "kinetic_energy": "O 100%"}, {"frequency_cm-1": 330, "symmetry": "B1u (∥ c)", "relative_intensity": 17, "raman_active": false, "kinetic_energy": "O 79%, Cr 19%"}, {"frequency_cm-1": 353, "symmetry": "B2u (∥ b)", "relative_intensity": 29, "raman_active": false, "kinetic_energy": "Cr 56%, O 44%"}, {"frequency_cm-1": 364, "symmetry": "B2u (∥ b)", "relative_intensity": 1, "raman_active": false, "kinetic_energy": "Cr 84%"}, {"frequency_cm-1": 365, "symmetry": "B3u (∥ a)", "relative_intensity": 0, "raman_active": false, "kinetic_energy": "O 57%, Cr 38%"}, {"frequency_cm-1": 368, "symmetry": "Au", "relative_intensity": null, "raman_active": false, "kinetic_energy": "Cr 93%"}, {"frequency_cm-1": 370, "symmetry": "B2g", "relative_intensity": null, "raman_active": true, "kinetic_energy": "O 99%"}, {"frequency_cm-1": 372, "symmetry": "B1u (∥ c)", "relative_intensity": 9, "raman_active": false, "kinetic_energy": "Cr 66%, O 32%"}, {"frequency_cm-1": 386, "symmetry": "B1g", "relative_intensity": null, "raman_active": true, "kinetic_energy": "O 94%"}, {"frequency_cm-1": 387, "symmetry": "Ag", "relative_intensity": null, "raman_active": true, "kinetic_energy": "O 98%"}, {"frequency_cm-1": 393, "symmetry": "B3u (∥ a)", "relative_intensity": 100, "raman_active": false, "kinetic_energy": "O 57%, Cr 43%"}, {"frequency_cm-1": 411, "symmetry": "B1u (∥ c)", "relative_intensity": 12, "raman_active": false, "kinetic_energy": "Cr 63%, O 35%", "motion": "stretches Cr–O"}, {"frequency_cm-1": 416, "symmetry": "Au", "relative_intensity": null, "raman_active": false, "kinetic_energy": "O 76%, Cr 23%"}, {"frequency_cm-1": 434, "symmetry": "B2u (∥ b)", "relative_intensity": 67, "raman_active": false, "kinetic_energy": "O 77%, Cr 23%"}, {"frequency_cm-1": 449, "symmetry": "B1u (∥ c)", "relative_intensity": 97, "raman_active": false, "kinetic_energy": "O 73%, Cr 27%", "motion": "stretches Cr–O"}, {"frequency_cm-1": 462, "symmetry": "B3g", "relative_intensity": null, "raman_active": true, "kinetic_energy": "O 100%"}, {"frequency_cm-1": 467, "symmetry": "B3u (∥ a)", "relative_intensity": 24, "raman_active": false, "kinetic_energy": "O 74%, Cr 25%"}, {"frequency_cm-1": 469, "symmetry": "B2g", "relative_intensity": null, "raman_active": true, "kinetic_energy": "O 99%"}, {"frequency_cm-1": 469, "symmetry": "Ag", "relative_intensity": null, "raman_active": true, "kinetic_energy": "O 100%"}, {"frequency_cm-1": 496, "symmetry": "B1u (∥ c)", "relative_intensity": 0, "raman_active": false, "kinetic_energy": "O 96%"}, {"frequency_cm-1": 522, "symmetry": "B2u (∥ b)", "relative_intensity": 0, "raman_active": false, "kinetic_energy": "O 88%", "motion": "stretches Cr–O"}, {"frequency_cm-1": 526, "symmetry": "B2g", "relative_intensity": null, "raman_active": true, "kinetic_energy": "O 100%"}, {"frequency_cm-1": 533, "symmetry": "Au", "relative_intensity": null, "raman_active": false, "kinetic_energy": "O 88%", "motion": "stretches Cr–O"}, {"frequency_cm-1": 534, "symmetry": "B3u (∥ a)", "relative_intensity": 60, "raman_active": false, "kinetic_energy": "O 92%", "motion": "stretches Cr–O"}, {"frequency_cm-1": 550, "symmetry": "Au", "relative_intensity": null, "raman_active": false, "kinetic_energy": "O 86%", "motion": "stretches Cr–O"}, {"frequency_cm-1": 555, "symmetry": "B3u (∥ a)", "relative_intensity": 8, "raman_active": false, "kinetic_energy": "O 74%, Cr 25%"}, {"frequency_cm-1": 556, "symmetry": "B2u (∥ b)", "relative_intensity": 73, "raman_active": false, "kinetic_energy": "O 89%", "motion": "stretches Cr–O"}, {"frequency_cm-1": 556, "symmetry": "B1g", "relative_intensity": null, "raman_active": true, "kinetic_energy": "O 100%", "motion": "stretches Cr–O"}, {"frequency_cm-1": 557, "symmetry": "B1u (∥ c)", "relative_intensity": 40, "raman_active": false, "kinetic_energy": "O 94%", "motion": "stretches Cr–O"}, {"frequency_cm-1": 561, "symmetry": "Ag", "relative_intensity": null, "raman_active": true, "kinetic_energy": "O 100%", "motion": "stretches Cr–O"}, {"frequency_cm-1": 567, "symmetry": "B3g", "relative_intensity": null, "raman_active": true, "kinetic_energy": "O 100%", "motion": "stretches Cr–O"}, {"frequency_cm-1": 672, "symmetry": "B1g", "relative_intensity": null, "raman_active": true, "kinetic_energy": "O 99%", "motion": "stretches Cr–O"}, {"frequency_cm-1": 684, "symmetry": "B2g", "relative_intensity": null, "raman_active": true, "kinetic_energy": "O 100%", "motion": "stretches Cr–O"}, {"frequency_cm-1": 706, "symmetry": "B3g", "relative_intensity": null, "raman_active": true, "kinetic_energy": "O 100%", "motion": "stretches Cr–O"}]}, "structure": {"cell": {"a": 5.536, "b": 7.611, "c": 5.311}, "sites": [["Gd", "4c", 0.0607, 0.25, 0.4848], ["Cr", "4a", 0, 0, 0], ["O", "4c", 0.4705, 0.25, 0.597], ["O", "8d", 0.2019, 0.5503, 0.6986]], "relaxed_in": "r²SCAN+U (U = 1 eV on Cr)", "starting_structure": "a measured one from the Crystallography Open Database"}, "ground_state": {"method": "r²SCAN+U", "program": "dft", "energy_above_hull_meV_per_atom": 0, "magnetic_order": "antiferromagnetic", "kind_of_order_is_decided_in_this_method": false}, "notes_on_the_results": {"notes": ["Only a few kinds of bond are examined in naming a mode's motion, so it may also stretch others. The measured lines, matched by symmetry and order, are from Weber et al. (arXiv:1112.3618; at 300 K).", "The second strongest line, at 449 cm⁻¹, is 97% as strong as the strongest, so a small error could make them change places.", "The Born charges, as means over directions and each element's atoms, are 4.06 for Gd, 3.41 for Cr and −2.49 for O. A line's dipole needn't follow from the mean Born charges, since their principal values run from −3.35 to −1.74 for O.", "The remaining notes are on the crystal's structure and ground state.", "The magnetic order is undecided, since the lowest states are too close to rank with confidence."]}, "run_times": {"this_property": ["r²SCAN+U finite-difference Γ-point phonons with their ground state (20 atoms, 72 k-points, spin-polarised): 24 min on 16 vCPUs (Intel Xeon).", "r²SCAN+U single point with Berry-phase polarisation, 31 runs (20 atoms, 144 k-points, spin-polarised): 31 s to 2.3 min each on 16 vCPUs, summing to 34 min.", "HSE06 single point (20 atoms, 24 k-points, spin-polarised): 71 s on 16 vCPUs (Intel Xeon).", "HSE06 DFPT permittivity and Born charges with their ground state (20 atoms, 24 k-points, further k-points of its own for the field's response, spin-polarised): 7.5 min on 32 vCPUs (AMD EPYC).", "Together these used 20 vCPU-hours."]}}